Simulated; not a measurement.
{"formula": "Sr2CuTiSe5", "space_group": "Cmc2_1", "property": "Bader charges", "method": {"name": "r²SCAN, with Bader's analysis of the density", "program": "our DFT code", "known_error": "In our tests on over 100 crystals, our DFT code's and VASP's mean charges of an element differed by 0.01 e in the median, and by about 0.3 e at most, in perchlorates, where our DFT code's match a calculation with all the electrons."}, "notes": ["Sites are numbered by element in the order of the structure's list, and are given only where an element's atoms differ by 0.05 e or more.", "A Bader charge is not an oxidation state: in a salt it's usually smaller, and in an alloy it also counts how the atoms share the space.", "Our own script averages the atoms' charges, and gives any maximum of the density on a bond between two like atoms of a non-metal or metalloid to those atoms.", "Electrons between the atoms, as in an electride, count as an atom's unless the density has a maximum there."], "structure": {"cell": {"a": 3.925, "b": 18.046, "c": 12.389}, "sites": [["Sr", "4a", 0, 0.1227, 0], ["Sr", "4a", 0, 0.1192, 0.3694], ["Cu", "4a", 0, 0.4288, 0.1125], ["Ti", "4a", 0, 0.198, 0.6966], ["Se", "4a", 0, 0.0565, 0.7172], ["Se", "4a", 0, 0.2939, 0.3365], ["Se", "4a", 0, 0.3005, 0.0526], ["Se", "4a", 0, 0.3418, 0.6874], ["Se", "4a", 0, 0.4981, 0.9512]], "relaxed_in": "r²SCAN", "starting_structure": "a calculated one from the Alexandria database"}, "values": {"mean_charges_e": {"Sr": 1.51, "Cu": 0.43, "Ti": 1.75, "Se": -1.04}, "charges_of_unlike_sites_e": {"Se1": -0.74, "Se2": -1.11, "Se3": -1.05, "Se4": -1.22, "Se5": -1.08}, "mean_basin_volumes_Å3": {"Sr": 18.8, "Cu": 13.9, "Ti": 10.2, "Se": 31.5}}, "ground_state": {"method": "r²SCAN", "program": "our DFT code", "energy_above_hull_meV_per_atom": 79, "magnetic_order": "none"}, "run_times": {"this_property": ["Our DFT code, r²SCAN single point with Bader charges (18 atoms, 240 k-points): 58 s on 16 vCPUs (AMD EPYC)."]}}